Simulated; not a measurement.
{"series": "Ni(C2H5)Cl*, on the clean faces of conductors", "what_changes": "the face", "about": "These values are gathered from the members' own records, and the series may have further members that aren't given here. A pair of members is compared in the methods that have both. The methods disagree on it if two put it in opposite orders, each by more than any stated margin, and it's otherwise too close to tell if one is within that margin. Signs are counted likewise. A percentage is null where the mean size is within the margin. Agreement between methods doesn't show that they're right.", "quantities": [{"quantity": "the energy of Ni(solid) + 2 CH4(g) + HCl(g) → Ni(C2H5)Cl* + 2 H2(g), in eV", "methods_and_checks": ["Plane-wave PAW DFT. rev-vdW-DF2 made the structures and vibrations, from starts that learned potentials proposed, and r²SCAN+rVV10, optB88-vdW and RPBE are single points on those structures. optB88-vdW is close kin to rev-vdW-DF2, so their agreement shows little, and RPBE has no dispersion, so it binds large fragments too weakly. A star marks what is adsorbed. Each fragment is alone in its cell on a clean face, where a film that grows is crowded and rough. Energies are electronic, with no zero-point energy unless they say so. Against 9 binding energies of H, O and small molecules on Ru, Rh and Ir, derived from measurements, the mean absolute error was 0.33 eV (29% of the mean size) in rev-vdW-DF2, 0.49 (43%) in r²SCAN+rVV10, 0.33 (29%) in optB88-vdW and 0.29 (25%) in RPBE. In rev-vdW-DF2, all of them were too strong. RPBE's error is mostly that of NH₃ and two alkanes, which it binds too weakly or not at all. In rev-vdW-DF2, 7 differences between them of over 0.2 eV (0.61 on average) were 25% off, and 100% had the right sign. So rev-vdW-DF2 missed our pass mark (0.2 eV and 25%, with differences under 50% off and 85% right in sign). Trends between faces are barely tested. No measured case had a halogen, a precursor or a large ligand, or was on Mo or a compound. In all 26 whole reactions that were checked against tabulated enthalpies (of metal halides, carbonyls and RuO₄), all four methods put the way from the gaseous precursor to the film too far uphill, by a mean 1.6 to 1.9 eV a molecule (47% to 57% of the mean size). Their spread doesn't show this error, and how it's shared among the steps is unknown."], "members": [{"member": "Ni(111)", "rev-vdW-DF2": 0.53, "r²SCAN+rVV10": 0.38, "optB88-vdW": 0.42, "RPBE": 1.64}, {"member": "NiAl(100)", "rev-vdW-DF2": -1.65, "r²SCAN+rVV10": -1.65, "optB88-vdW": -1.78, "RPBE": -0.7}, {"member": "NiAl(110)", "rev-vdW-DF2": 0.53, "r²SCAN+rVV10": 0.61, "optB88-vdW": 0.42, "RPBE": 1.46}, {"member": "Ni₂Al₃(10-11)", "rev-vdW-DF2": -1.42, "r²SCAN+rVV10": -1.42, "optB88-vdW": -1.58, "RPBE": -0.62}], "agreement": {"margin": 0.05, "all methods but RPBE": {"on_each_member's_sign": {"agree": 4, "disagree": 0}, "on_each_pair's_order": {"agree": 5, "disagree": 0, "too_close_to_tell": 1}}, "all methods": {"on_each_member's_sign": {"agree": 4, "disagree": 0}, "on_each_pair's_order": {"agree": 5, "disagree": 1}}, "r²SCAN+rVV10 against rev-vdW-DF2": {"on_each_member's_sign": {"agree": 4, "disagree": 0}, "on_each_pair's_order": {"agree": 5, "disagree": 0, "too_close_to_tell": 1}, "mean_difference": -0.0175, "mean_absolute_difference_as_percent_of_the_mean_size": 5.6, "mean_absolute_difference_in_changes_between_members_as_percent_of_their_mean_size": 8.1}, "optB88-vdW against rev-vdW-DF2": {"on_each_member's_sign": {"agree": 4, "disagree": 0}, "on_each_pair's_order": {"agree": 5, "disagree": 0, "too_close_to_tell": 1}, "mean_difference": -0.128, "mean_absolute_difference_as_percent_of_the_mean_size": 12.3, "mean_absolute_difference_in_changes_between_members_as_percent_of_their_mean_size": 2.0}, "RPBE against rev-vdW-DF2": {"on_each_member's_sign": {"agree": 4, "disagree": 0}, "on_each_pair's_order": {"agree": 5, "disagree": 0, "too_close_to_tell": 1}, "mean_difference": 0.947, "mean_absolute_difference_as_percent_of_the_mean_size": 91.8, "mean_absolute_difference_in_changes_between_members_as_percent_of_their_mean_size": 11.2}}}]}